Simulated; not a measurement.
{"material": "Fm-3m Pt(110) on Pbcn W₂C(101)", "family": "joints between two conductors", "design": {"substrate": "W2C", "film": "Pt", "fit": 1}, "method": "One abrupt interface between two stoichiometric slabs in vacuum, at 0 K, with the film strained to the substrate. Indices are on the axes of each space group's standard setting. Each crystal was relaxed beforehand in r²SCAN+rVV10 in VASP. The learned potential PET-MAD ranked its faces and endings, and with D3 chose the arrangement, and but for magnetic metals and some other magnets set the film's thinning and inner displacements and each slab's far face, which DFT holds as they are. r²SCAN+rVV10 in our DFT code (PAW, 480 eV, dipole correction) relaxed up to 6 Å on each side of the interface, and the same atoms of each slab alone, for up to three pairs of endings. The values are those of the pair with the highest work of separation less the cost of its two cuts, which is the potential's less what the bare slabs gain in DFT.", "check_against_measurements": {"summary": "The works were compared with published values for 30 pairs. The 6 pairs of solid elements, whose values rest on estimated surface energies, were 0.27 J/m² off (root mean square), but the 24 of a metal on a carbide, nitride or boride, mostly measured as liquid drops and then raised by 28% (the median by which the solid metals' calculated surface energies exceed their liquids' measured surface tensions), were 1.3 J/m² too high on average, and their differences hardly beat predicting none (1.15 against 1.26 J/m²). The work functions of 41 faces, nearly all of elements, were 0.31 eV off, and 0.11 eV too low on average. Works between other compounds, and the distance, are unchecked. About a fifth of the library was added after this comparison: most of its magnets, ordered alloys and semimetals, every crystal of over 24 atoms, and those with Pr, Nd or a noble gas.", "properties": {"work of separation": {"bar": "missed, with an error in a change of 1.18 J/m², against a bar of 0.45 and 1.44 for predicting no change", "least_change_taken_as_resolved": "1.45 J/m²"}, "contact potential": {"bar": "missed, with an error in a change of 0.41 eV, against a bar of 0.30 and 0.82 for predicting no change", "least_change_taken_as_resolved": "0.45 eV"}}}, "warnings": ["Nothing tests how far the two crystals would react in time, or whether this interface could be grown. Other faces, endings or oxygen contents can give very different values."], "caution": "Some of these results are doubtful; see the notes after them.", "substrate": {"formula": "W2C", "space_group": "Pbcn", "lattice_lengths_A": [4.705, 6.063, 5.194], "face": "(101)", "cells_in_the_ending": 1, "outer_planes_before_relaxing": "W, W₂ at 1.2 Å, WC₂ at 1.5 Å, W at 1.7 Å (the cut goes through a plane of W₂, and leaves it partly filled, with W)", "on_the_relaxed_bare_face": "each element's outermost atom lies at a depth of 0.0 Å for W and 0.7 Å for C", "bare_work_function_eV": 4.28}, "film": {"formula": "Pt", "space_group": "Fm-3m", "lattice_lengths_A": [3.935, 3.935, 3.935], "face": "(110)", "cells_in_the_ending": 1, "outer_planes_before_relaxing": "Pt, Pt at 1.4 Å, Pt at 2.8 Å", "note": "The lattice lengths are the unstrained crystal's, and the bare levels the strained film's.", "bare_work_function_eV": 5.47}, "fit": "8 cells of Pt(110) on 2 of W₂C(101), with [3-3-2] along [1-1-1], in 85.0 Å² and 156 atoms; the film is strained by +1.2% and −4.1% in the plane and +2.8% along its normal", "values": {"work_of_separation_J_per_m2": 5.57, "shortest_distance_across_A": 2.15, "contact_potential_eV": 1.19}, "standard_errors": {}, "definitions": {"work_of_separation_J_per_m2": "The energy to part the interface into two relaxed slabs, with the film still strained.", "shortest_distance_across_A": "The shortest distance between an atom of the substrate and one of the film.", "contact_potential_eV": "The film's work function less the substrate's, on the bare faces that join."}, "search": ["the learned potential PET-MAD, with D3's dispersion, relaxed 48 placings of 3 pairs of endings, and has a work of separation of 5.56 J/m² for this one", "W₂C ends, before relaxing and in one cell of its face, in W, W₂ at 1.2 Å, WC₂ at 1.5 Å, W at 1.7 Å (the cut goes through a plane of W₂, and leaves it partly filled, with W)"], "other_endings": ["in the same DFT with W₂C ending in W₂, WC₂ at 0.4 Å, W at 0.6 Å, W₂ at 1.8 Å, which ranks 0.79 J/m² behind: contact potential +0.95 eV and work of separation 4.70 J/m², with a bare work function of 4.52 eV for W₂C and Pt–C nearest across (its joined cell's furthest atom, of Pt, moved 1.64 Å; less sure, for a rearranged joined cell)", "in the same DFT with W₂C ending in WC₂, W₂ at 0.5 Å, W₂ at 1.7 Å, WC₂ at 2.1 Å (the cut goes through a plane of W₂C₂, and leaves it partly filled, with WC₂), which ranks 1.20 J/m² behind: contact potential +0.90 eV and work of separation 4.35 J/m², with a bare work function of 4.58 eV for W₂C and Pt–C nearest across (its joined cell's furthest atom, of Pt, moved 2.40 Å; less sure, for a rearranged joined cell)"], "bonding": "shortest distance across 2.15 Å (Pt–C, the film's atom first); contacts within 1.17 times their covalent radii and 0.7 Å of both atoms' shortest: Pt–C 1.2 per nm² at 2.15 Å, Pt–W 31.8 per nm² at 2.54–3.02 Å", "structure": {"cell_A": [[6.063, 7.008, 0.0], [-6.063, 7.008, 0.0], [0.0, 0.0, 38.4]], "symbols": "W C C W W W W C C W W W W C C W W W W C C W W W W C C W W W W C C W W W W C C W W W W C C W W W W C C W W W W C C W W W W C C W W W W C C W W W W C C W W W W C C W W W Pt Pt Pt Pt Pt Pt Pt Pt Pt Pt Pt Pt Pt Pt Pt Pt Pt Pt Pt Pt Pt Pt Pt Pt Pt Pt Pt Pt Pt Pt Pt Pt Pt Pt Pt Pt Pt Pt Pt Pt Pt Pt Pt Pt Pt Pt Pt Pt Pt Pt Pt Pt Pt Pt Pt Pt Pt Pt Pt Pt Pt Pt Pt Pt Pt Pt Pt Pt Pt Pt Pt Pt", "substrate_atoms": 84, "positions_from_the_learned_potential_A": [[0.81, 2.89, 7.29], [-3.91, 8.4, 7.08], [0.67, 4.93, 7.23], [-5.3, 6.92, 7.63], [-2.47, 7.18, 7.79], [2.33, 4.92, 8.69], [-0.76, 11.84, 8.82], [-2.27, 10.45, 8.89], [5.32, 6.94, 9.02], [-0.74, 9.07, 9.2], [-3.76, 9.05, 9.23], [3.8, 6.78, 10.45], [0.77, 6.78, 10.5], [2.29, 5.33, 10.74], [0.75, 1.85, 10.73], [0.73, 3.93, 11.0], [-2.29, 10.89, 11.07], [-3.78, 8.74, 12.19], [-0.74, 8.7, 12.23], [-2.3, 7.28, 12.49], [-0.73, 10.78, 12.49], [-0.74, 12.87, 12.75], [2.29, 5.82, 12.8], [-2.27, 10.69, 13.9], [0.74, 3.62, 13.96], [-3.75, 9.21, 14.19], [0.72, 5.72, 14.23], [-5.3, 7.8, 14.51], [-2.28, 7.73, 14.59], [2.28, 5.59, 15.61], [-0.73, 12.57, 15.71], [-2.24, 11.15, 15.95], [-0.79, 7.65, 16.05], [-0.67, 9.75, 16.28], [-3.7, 9.67, 16.2], [-2.38, 7.44, 17.5], [-5.24, 7.48, 17.48], [2.27, 6.07, 17.86], [0.8, 2.5, 17.71], [0.89, 4.52, 17.71], [3.78, 4.69, 17.95], [-3.48, 9.5, 18.91], [0.81, 9.9, 7.29], [2.15, 8.4, 7.08], [0.67, 11.94, 7.23], [0.76, 6.92, 7.63], [3.6, 7.18, 7.79], [-3.73, 4.92, 8.69], [-0.76, 4.83, 8.82], [-2.27, 3.45, 8.89], [-0.75, 6.94, 9.02], [-0.74, 2.06, 9.2], [2.31, 9.05, 9.23], [-2.27, 6.78, 10.45], [-5.29, 6.78, 10.5], [-3.77, 5.33, 10.74], [0.75, 8.86, 10.73], [0.73, 10.94, 11.0], [-2.29, 3.88, 11.07], [2.29, 8.74, 12.19], [-0.74, 1.69, 12.23], [3.77, 7.28, 12.49], [-0.73, 3.78, 12.49], [-0.74, 5.86, 12.75], [-3.78, 5.82, 12.8], [-2.27, 3.67, 13.96], [0.75, 10.61, 14.0], [2.3, 9.21, 14.25], [0.76, 12.72, 14.23], [0.74, 7.8, 14.52], [3.81, 7.77, 14.56], [-3.8, 5.59, 15.71], [-0.75, 5.55, 15.73], [-2.28, 4.13, 16.04], [5.36, 7.63, 16.02], [-0.69, 2.71, 16.23], [2.31, 9.63, 16.32], [3.73, 7.4, 17.34], [0.83, 7.5, 17.36], [-3.85, 6.03, 17.89], [0.71, 9.52, 17.8], [0.72, 11.59, 18.08], [-2.46, 4.59, 18.05], [2.02, 9.56, 19.35], [2.69, 9.69, 31.32], [-1.1, 3.55, 30.06], [-2.61, 5.3, 28.57], [-1.09, 3.55, 27.13], [2.7, 9.68, 25.73], [-1.16, 3.54, 24.24], [2.65, 9.73, 22.72], [-1.3, 3.62, 21.26], [-1.56, 2.3, 18.86], [-0.34, 13.19, 31.32], [-4.13, 7.06, 30.06], [0.42, 1.8, 28.57], [-4.12, 7.06, 27.13], [-0.33, 13.19, 25.73], [-4.17, 7.02, 24.28], [-0.26, 13.16, 22.66], [-4.02, 6.98, 21.42], [5.34, 6.31, 19.46], [-2.61, 5.31, 31.32], [-0.34, 6.18, 30.06], [-1.85, 7.93, 28.57], [-0.33, 6.18, 27.13], [-2.61, 5.3, 25.73], [-0.33, 6.18, 24.34], [-2.67, 5.27, 22.83], [-0.37, 6.17, 21.67], [-0.66, 6.01, 19.1], [0.42, 1.8, 31.32], [-3.37, 9.68, 30.06], [1.18, 4.43, 28.57], [-3.36, 9.68, 27.13], [0.42, 1.8, 25.73], [-3.36, 9.67, 24.36], [0.35, 1.78, 22.88], [-3.34, 9.7, 21.6], [0.52, 1.64, 20.2], [-1.85, 7.93, 31.32], [0.42, 8.81, 30.06], [-1.09, 10.56, 28.57], [0.42, 8.81, 27.13], [-1.85, 7.93, 25.73], [0.47, 8.82, 24.25], [-1.85, 7.94, 22.96], [0.52, 8.79, 21.33], [-1.86, 7.99, 20.17], [1.18, 4.43, 31.32], [3.45, 5.3, 30.06], [1.94, 7.06, 28.57], [3.46, 5.3, 27.13], [1.18, 4.43, 25.73], [3.54, 5.31, 24.26], [1.19, 4.41, 23.01], [3.51, 5.34, 21.41], [1.13, 4.37, 20.31], [-1.09, 10.56, 31.32], [1.18, 11.44, 30.06], [-0.33, 13.19, 28.57], [1.18, 11.44, 27.13], [-1.09, 10.56, 25.73], [1.17, 11.43, 24.21], [-1.0, 10.57, 22.79], [1.35, 11.5, 20.87], [-1.11, 10.59, 19.93], [1.94, 7.06, 31.32], [4.21, 7.93, 30.06], [2.7, 9.68, 28.57], [4.21, 7.93, 27.13], [1.94, 7.06, 25.73], [4.2, 7.93, 24.23], [1.99, 7.05, 22.83], [4.11, 7.98, 21.31], [2.01, 6.98, 19.8]], "relaxed_positions_A": [[0.81, 2.89, 7.29], [-3.91, 8.4, 7.08], [0.67, 4.93, 7.23], [-5.3, 6.92, 7.63], [-2.47, 7.18, 7.79], [2.33, 4.92, 8.69], [-0.76, 11.84, 8.82], [-2.27, 10.45, 8.89], [5.32, 6.94, 9.02], [-0.74, 9.07, 9.2], [-3.76, 9.05, 9.23], [3.8, 6.78, 10.45], [0.77, 6.78, 10.5], [2.29, 5.33, 10.74], [0.75, 1.85, 10.73], [0.73, 3.93, 11.0], [-2.29, 10.89, 11.07], [-3.78, 8.74, 12.19], [-0.74, 8.7, 12.23], [-2.3, 7.28, 12.49], [-0.73, 10.78, 12.49], [-0.74, 12.87, 12.75], [2.29, 5.82, 12.8], [-2.28, 10.67, 13.91], [0.74, 3.61, 13.97], [-3.77, 9.2, 14.19], [0.72, 5.71, 14.22], [-5.32, 7.78, 14.51], [-2.29, 7.72, 14.57], [2.29, 5.58, 15.62], [-0.74, 12.57, 15.71], [-2.25, 11.14, 15.95], [-0.8, 7.63, 16.05], [-0.66, 9.74, 16.26], [-3.7, 9.65, 16.2], [-2.39, 7.44, 17.5], [-5.21, 7.49, 17.45], [2.26, 6.07, 17.86], [0.8, 2.5, 17.72], [0.86, 4.52, 17.7], [3.78, 4.7, 17.95], [-3.48, 9.5, 18.95], [0.81, 9.9, 7.29], [2.15, 8.4, 7.08], [0.67, 11.94, 7.23], [0.76, 6.92, 7.63], [3.6, 7.18, 7.79], [-3.73, 4.92, 8.69], [-0.76, 4.83, 8.82], [-2.27, 3.45, 8.89], [-0.75, 6.94, 9.02], [-0.74, 2.06, 9.2], [2.31, 9.05, 9.23], [-2.27, 6.78, 10.45], [-5.29, 6.78, 10.5], [-3.77, 5.33, 10.74], [0.75, 8.86, 10.73], [0.73, 10.94, 11.0], [-2.29, 3.88, 11.07], [2.29, 8.74, 12.19], [-0.74, 1.69, 12.23], [3.77, 7.28, 12.49], [-0.73, 3.78, 12.49], [-0.74, 5.86, 12.75], [-3.78, 5.82, 12.8], [-2.27, 3.64, 13.97], [0.74, 10.61, 14.0], [2.29, 9.2, 14.24], [0.74, 12.71, 14.24], [0.73, 7.79, 14.53], [3.82, 7.77, 14.56], [-3.81, 5.58, 15.72], [-0.76, 5.54, 15.71], [-2.3, 4.12, 16.03], [5.34, 7.62, 16.05], [-0.71, 2.69, 16.24], [2.27, 9.64, 16.29], [3.71, 7.45, 17.39], [0.81, 7.48, 17.36], [-3.86, 6.02, 17.93], [0.68, 9.5, 17.8], [0.71, 11.59, 18.1], [-2.46, 4.6, 18.01], [2.01, 9.54, 19.32], [2.72, 9.66, 31.33], [-1.07, 3.53, 30.07], [-2.58, 5.28, 28.57], [-1.07, 3.52, 27.14], [2.72, 9.66, 25.73], [-1.12, 3.52, 24.28], [2.68, 9.73, 22.73], [-1.16, 3.57, 21.4], [-1.53, 2.42, 18.96], [-0.31, 13.16, 31.33], [-4.1, 7.03, 30.07], [0.45, 1.77, 28.57], [-4.1, 7.03, 27.14], [-0.31, 13.16, 25.73], [-4.12, 7.01, 24.28], [-0.2, 13.15, 22.69], [-3.97, 6.88, 21.39], [5.32, 6.34, 19.4], [-2.59, 5.28, 31.33], [-0.31, 6.15, 30.07], [-1.82, 7.9, 28.57], [-0.31, 6.15, 27.14], [-2.58, 5.28, 25.73], [-0.3, 6.17, 24.36], [-2.61, 5.26, 22.85], [-0.32, 6.2, 21.69], [-0.65, 5.99, 19.15], [0.45, 1.77, 31.33], [-3.34, 9.66, 30.07], [1.21, 4.4, 28.57], [-3.34, 9.66, 27.14], [0.45, 1.77, 25.73], [-3.32, 9.66, 24.35], [0.42, 1.76, 22.92], [-3.31, 9.69, 21.6], [0.58, 1.6, 20.24], [-1.83, 7.91, 31.33], [0.45, 8.78, 30.07], [-1.07, 10.53, 28.57], [0.45, 8.78, 27.14], [-1.82, 7.9, 25.73], [0.49, 8.81, 24.26], [-1.82, 7.93, 22.98], [0.56, 8.8, 21.3], [-1.84, 7.99, 20.17], [1.2, 4.4, 31.33], [3.48, 5.28, 30.07], [1.96, 7.03, 28.57], [3.48, 5.28, 27.14], [1.21, 4.4, 25.73], [3.56, 5.28, 24.26], [1.22, 4.4, 23.02], [3.54, 5.36, 21.45], [1.18, 4.4, 20.3], [-1.07, 10.53, 31.33], [1.2, 11.41, 30.07], [-0.31, 13.16, 28.57], [1.21, 11.41, 27.14], [-1.07, 10.53, 25.73], [1.21, 11.42, 24.22], [-0.96, 10.56, 22.79], [1.33, 11.45, 20.88], [-1.14, 10.62, 19.96], [1.96, 7.03, 31.33], [4.23, 7.91, 30.07], [2.72, 9.66, 28.57], [4.24, 7.9, 27.14], [1.97, 7.03, 25.73], [4.23, 7.9, 24.24], [2.02, 7.06, 22.86], [4.19, 7.97, 21.35], [2.11, 6.98, 19.8]], "largest_force_eV_per_A": 0.053}, "notes_on_the_results": {"warnings": ["The joined cell has rearranged, moving an atom of Pt in Pt by 2.2 Å, and another search could end elsewhere."]}, "run_times": ["structure search with the learned potential PET-MAD and D3 (156 atoms): 462 s on 16 vCPUs (AMD EPYC).", "r²SCAN+rVV10 relaxation of a slab in our DFT code, 7 runs (72 to 156 atoms): 56 to 930 s each on 16 vCPUs (AMD EPYC, Intel Xeon).", "r²SCAN+rVV10 single point of a slab in our DFT code, 7 runs (72 to 156 atoms): 59 to 1,131 s each on 16 vCPUs (AMD EPYC, Intel Xeon)."]}